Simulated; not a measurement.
{"formula": "Sc3Pd2CuAl3", "space_group": "P-62m", "property": "optical response and colour of a metal", "method": {"name": "r²SCAN", "program": "dft", "known_error": "In our tests on 21 metals, its reflectance near 633 nm missed the measured one by 4 percentage points in the median, but by 19 to 28 in copper, TiN and AuAl₂, and in an earlier test by 38 in VN."}, "notes": ["The spectrum is that of independent particles, without local fields or spin–orbit coupling. The free electrons' damping isn't calculated, but taken as 0.1 eV. The transitions between bands are smeared by 0.1 eV, and their lifetimes, which would smooth peaks and dips, are left out.", "A reflectance is a flat surface's at normal incidence, and the colour is that of its mirror reflection in daylight. They and ε are means over polarisations. The film is free-standing and has that mean ε, and the sunlight is AM1.5G. The sphere is far smaller than the wavelength, and a value for a range is a mean over photon energy. The dip is the lowest clear local minimum from 390 to 750 nm, and its place is only rough.", "The lowest plasmon is taken as the first energy at which ε₁ rises through zero with an ε₂ under 2, or under 5 if that zero is sharp. The strongest peak of energy loss can lie far higher. Over 8 eV ε₁ often grazes zero, so the plasmon can be many eV wide, and another zero could have counted. Its energy hasn't been tested against measurement."], "values": {"unscreened_plasma_energy_of_free_electrons_eV": 4.14, "least_unscreened_plasma_energy_over_polarisations_eV": 3.16, "polarisation_of_plasmon_and_onset": "along c", "lowest_plasmon_eV": 13.23, "interband_onset_eV": null, "reflectance_percent": {"450 nm": 54, "550 nm": 59, "633 nm": 60, "650 nm": 59}, "permittivity_at_633_nm": {"ε1": -3.0, "ε2": 25}, "dip_in_reflectance": {"wavelength_nm": 690, "reflectance_percent": 57}, "interband_ε2": {"0.5 eV": 25, "0.75 eV": 24, "1 eV": 36, "1.25 eV": 34, "1.5 eV": 30, "2 eV": 25, "3 eV": 12, "5 eV": 8.5}, "plasmonic_quality_−ε1/ε2_at_633_nm": 0.12, "colour_CIELAB": {"L*": 81, "a*": 1, "b*": 5, "C*": 5}, "sunlight_absorbed_by_an_opaque_piece_percent": 40, "daylight_through_a_10_nm_film_percent": 23, "width_of_hyperbolic_range_eV": 0.0, "absorption_of_a_small_sphere_in_water_um2_per_um3": {"400 to 700 nm": 17, "700 to 1350 nm": 4.7}, "mean_interband_ε2_from_800_to_2500_nm": 30}, "structure": {"cell": {"a": 7.212, "c": 3.414}, "sites": [["Sc", "3f", 0.4047, 0, 0], ["Pd", "2d", "1/3", "2/3", 0.5], ["Cu", "1a", 0, 0, 0], ["Al", "3g", 0.7476, 0, 0.5]], "relaxed_in": "r²SCAN", "starting_structure": "a calculated one from the Open Quantum Materials Database"}, "ground_state": {"method": "r²SCAN", "program": "dft", "energy_above_hull_meV_per_atom": 4, "magnetic_order": "none"}, "notes_on_the_results": {"notes": ["The free electrons' plasma energy is 4.14 eV (3.2 across c and 5.6 along c). The plasmon is given for light polarised along c, where the crystal conducts best. That polarisation's ε₁ first rises through zero at 4.17 eV, but with an ε₂ of 9.0 that is too damped to count as a plasmon. The lowest zero that is sharp, or has little loss, is the plasmon at 13.23 eV.", "Up to 8 eV, the mean ε₂ of the transitions between bands has local peaks of 35 at 1.1 eV and 11 at 4.6 eV. For light polarised along c, the ε₂ of the transitions between bands is already over 1 at 0.3 eV, the lowest energy that is looked at, so no onset is given. A clear window, in which it stays under 1 just above the plasmon, is looked for only where the plasmon lies under 5 eV.", "At 633 nm, depending on the polarisation, it reflects 59% across c and 63% along c, a contrast of 4 points.", "The absorption of a small sphere of it in water has no strong, clear peak between 0.5 and 5 eV, but rises to 60 μm² per μm³ by 5 eV. The sphere's plasmon needs ε₁ near −3.5 and a small ε₂.", "From 0.55 eV to 1.46 eV, ε₁ is negative for one polarisation and positive for another, and that is the widest of several such stretches. But to count as hyperbolic it has to be larger in size than ε₂ in both, and no such range is 0.05 eV wide. Within that stretch it comes nearest at 0.76 eV, where ε is 21 + 35i across c and −30 + 15i along c."]}, "run_times": {"this_property": ["r²SCAN single point with independent-particle optics (9 atoms, 468 k-points, 122 bands, k·p interpolation between the k-points): 1.9 min on 4 vCPUs (AMD EPYC)."]}}